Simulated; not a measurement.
{"subject": "A step of wet etching: the Si–N bond of SiF₂–NH in the ring SiF₂NH(SiH₂NH)₃, attacked in water by F⁻, with 3 further water molecules", "context": "The cluster is a free molecule that stands for one site of silicon nitride, with no lattice to hold it. The etchant is met in ammonium fluoride and buffered HF. Clusters and etchants are crossed systematically, so this needn't be a workable etch, and one step's rate isn't a film's etch rate.", "cluster_smiles": "F[Si:1]1(F)N[SiH2]N[SiH2]N[SiH2][NH:2]1", "etchant_smiles": "[F-:3]", "numbered_atoms": "1 is the centre, 2 leaves it, and 3 or an atom like it attacks. Protons on N, O, S and halogens are free to move, so the names are of the starting forms.", "total_charge": -1, "method": {"search": "A learned potential (OrbMol-v2), with a correction for the solvent that we fitted to DFT, searched at random for the complexes, intermediates and saddles, with protons passing directly or by way of the other molecules. It kept only paths on which the named etchant breaks the named bond, though a water may bind the centre too, and which leave the cluster's other bonds whole. So an attack by another of the molecules, on another bond or on a capping group may be faster. Most of that search ran on a quicker network that we taught to copy the potential, which then refined the lowest. All structures are closed shells, so no path by way of radicals, or of the solid's own electrons and holes, was searched.", "structures_and_vibrations": "B3LYP-D4 in PySCF, in a C-PCM continuum of water with SMD's radii (but at least 2 Å for metals), then converged the lowest candidates, followed each saddle downhill to both its ends by relaxations in short steps, and gave the vibrations, by differences of its forces. Its basis is def2-SVP on H to F, and def2-TZVP on heavier atoms without the main groups' f functions, with diffuse functions on N, chalcogens and halogens. Every structure, vibration and energy here is from DFT or beyond. ", "energies": "Final energies are single points by PySCF, in the def2-TZVPD basis with density fitting, in SMD's continuum of water at 25 °C, with SMD18's radii for Br and I and at least 2 Å for each metal. Elements past Kr have def2's scalar-relativistic core potentials, and there is no other relativity, no spin–orbit coupling and no counterpoise correction. The second continuum is C-PCM, with 1.2 times the van der Waals radii (1.32 Å for H, and at least 2.4 Å for metals) and no surface tensions. The values in a vacuum are on the same structures. There most ions with two or more negative charges don't bind their last electrons, which only the basis holds in. CCSD(T) is a composite estimate of its basis limit in a vacuum, with ωB97M-V's solvation energy added: Hartree–Fock in quadruple zeta, MP2's correlation extrapolated from triple and quadruple zeta (both by PySCF), and Psi4's DLPNO-CCSD(T) less its local MP2 in triple zeta, with its normal cut-offs, but for a tight one on pairs and looser ones on triples. The bases are jun-cc-pV(n+d)Z for H, B to F and Al to Cl, cc-pwCVnZ for the d block, and aug-cc-pwCVnZ less its highest diffuse shell for the heavier p block, with core potentials from Cu on. The d block's outer cores and the heavier p block's d shells are correlated, and other cores are frozen. On 14 small reactions of ours, the local approximation was 0.014 eV (0.6% of their mean size) from canonical CCSD(T) on average, and at most 0.04 eV (3%), and bound every complex a little too weakly.", "charges_and_bond_orders": "Charges, Wiberg's bond orders (both in intrinsic atomic orbitals) and frontier levels are ωB97M-V's in SMD. Atoms are numbered by their lines in that point's own structure, and angles are in degrees.", "free_energies": "A free energy adds to each method's energy the zero-point and thermal terms of a rigid rotor and harmonic oscillator, with Grimme's free-rotor entropy for soft modes, at 1 mol/L. Each state is the lowest arrangement that was found for it, with no symmetry number or entropy of conformers, so values are for one bond. Changes of conformer and of hydrogen bonds, the moves of protons away from an intermediate's centre or within the reactants' and products' complexes, and a metal's uptake of water are all taken to be fast.", "barriers_and_rates": "The barrier is the largest rise in free energy along the path, from the separate reactants, their complex, or any intermediate that is reached before that rise's top. B3LYP-D4, with estimated thermal terms, judges which minima off the path are so reached. But where such a minimum seemed deep enough to raise the barrier, and its way in lay within about 30 kJ/mol of that top, ωB97M-V at 25 °C settles it for all methods. Every method's barrier is along the path that is lowest by ωB97M-V, which needn't be its own lowest. Rates are Eyring's, with no tunnelling or recrossing. The continuum is that of pure water at 25 °C at every temperature, which is a rough stand-in for a hot or concentrated bath, and its own entropy is counted in the energy. Bringing molecules together costs a gas's entropy here, so a barrier from the separate reactants probably grows too fast with temperature, by roughly 15 kJ/mol in 100 K, and these rates give no reliable activation energy."}, "known_errors": "These calculations missed their check against measurements, in every method. On 31 measured rates of molecules in water, ωB97M-V's barriers are 13 kJ/mol (17%) off on average, which is over a hundredfold in rate. It orders 49 of 53 clearly different pairs of molecules' rates rightly, but its differences are about as far off as the measured ones are large. Against 19 etch rates of Si, Ge and their compounds, each taken as one site's barrier, it's 27 kJ/mol (30%) off, and orders only 16 of 21 clear pairs rightly, so it doesn't predict selectivities. Its 22 activation energies are 30 kJ/mol (51%) too low on average. No molecule tested an oxidation, fluoride's attack on Si, or any bond of Si or Ge but Si–O, and nothing tested HfO₂, ZrO₂, a low-k film or any III–V compound but AlN. For Si–N bonds, ωB97M-V's barriers are 38 kJ/mol (40%) too low on average against six etch rates of silicon nitride, and they wrongly make it faster than silica in dilute HF. In our own tests, three new searches in place of the one, with an earlier and less thorough way of following them up, moved 102 barriers by 4 kJ/mol (6%) on average, 13 of them by over 10, and by at most 26. Converging and vibrating the structures again in a triple-zeta basis on every atom moved 21 smaller cases' barriers by 1.2 kJ/mol (1.4%) on average, and by at most 4. The forces leave out the grid's response. Adding it, on a finer grid, moved 34 structures' free energies by 0.3 kJ/mol on average (0.4% of a typical barrier), and by at most 3.", "separate_reactants": {"about": "The zero of every level is the cluster alone at 1 mol/L, and the etchant together with its waters at 1 mol/L, each in the continuum.", "cluster": {"centre": "Si2", "centre's_charge": 1.96, "centre's_neighbours": [{"atoms": "Si2–N10", "group": "NH(Si), which leaves", "length_ang": 1.69, "bond_order": 0.81, "charge": -1.21, "hydrogen_bonds_accepted": 0}, {"atoms": "Si2–F1", "group": "F", "length_ang": 1.61, "bond_order": 0.64, "charge": -0.58, "hydrogen_bonds_accepted": 0, "angle_from_the_leaving_atom": 113}, {"atoms": "Si2–F3", "group": "F", "length_ang": 1.614, "bond_order": 0.61, "charge": -0.58, "hydrogen_bonds_accepted": 0, "angle_from_the_leaving_atom": 106}, {"atoms": "Si2–N4", "group": "NH(Si)", "length_ang": 1.686, "bond_order": 0.83, "charge": -1.21, "hydrogen_bonds_accepted": 0, "angle_from_the_leaving_atom": 114}], "highest_filled_eV": -9.672, "lowest_empty_eV": 0.841}, "etchant_with_its_waters": {"molecules": "F⁻ + 3 H₂O", "highest_filled_eV": -11.043, "imaginary_modes_counted_as_real_per_cm": ["44i"]}}, "mechanism": "associative: the centre takes a new group, and the bond breaks afterwards", "lowest_path_found": [{"point": "the reactants' complex", "molecules": "Si₄H₁₀N₄F₂ + F⁻ + 3 H₂O", "free_energy_at_25_C_kJ_per_mol": {"ωB97M-V": 24.3, "PBE0-D3(BJ)": 22.8, "r²SCAN-D4": 19.8, "LC-ωPBE-D3(BJ)": 26.3, "ωB97M-V in C-PCM": 30.8}, "energy_without_thermal_terms_by_ωB97M-V_kJ_per_mol": -43.1, "centre": "Si2", "centre's_charge": 1.95, "centre's_neighbours": [{"atoms": "Si2–N10", "group": "NH(Si), which leaves", "length_ang": 1.691, "bond_order": 0.82, "charge": -1.21, "hydrogen_bonds_accepted": 0}, {"atoms": "Si2–F1", "group": "F", "length_ang": 1.615, "bond_order": 0.62, "charge": -0.58, "hydrogen_bonds_accepted": 0, "angle_from_the_leaving_atom": 107}, {"atoms": "Si2–F3", "group": "F", "length_ang": 1.614, "bond_order": 0.62, "charge": -0.58, "hydrogen_bonds_accepted": 0, "angle_from_the_leaving_atom": 113}, {"atoms": "Si2–N4", "group": "NH(Si)", "length_ang": 1.683, "bond_order": 0.83, "charge": -1.22, "hydrogen_bonds_accepted": 0, "angle_from_the_leaving_atom": 114}]}, {"point": "saddle 1", "what": "Between the two ends of its descents, Si2–O14 forms and H30 moves from O14 to F11.", "unstable_mode_per_cm": "128i", "that_mode_mostly_changes": ["Si2–O14"], "free_energy_at_25_C_kJ_per_mol": {"ωB97M-V": 51.1, "PBE0-D3(BJ)": 56.5, "r²SCAN-D4": 47.0, "LC-ωPBE-D3(BJ)": 58.9, "ωB97M-V in C-PCM": 46.7}, "energy_without_thermal_terms_by_ωB97M-V_kJ_per_mol": -24.5, "centre": "Si2", "centre's_charge": 1.9, "centre's_neighbours": [{"atoms": "Si2–N10", "group": "NH(Si), which leaves", "length_ang": 1.706, "bond_order": 0.79, "charge": -1.19, "hydrogen_bonds_accepted": 0}, {"atoms": "Si2–F1", "group": "F", "length_ang": 1.652, "bond_order": 0.55, "charge": -0.61, "hydrogen_bonds_accepted": 0, "angle_from_the_leaving_atom": 98}, {"atoms": "Si2–F3", "group": "F", "length_ang": 1.624, "bond_order": 0.61, "charge": -0.58, "hydrogen_bonds_accepted": 0, "angle_from_the_leaving_atom": 115}, {"atoms": "Si2–N4", "group": "NH(Si)", "length_ang": 1.702, "bond_order": 0.8, "charge": -1.2, "hydrogen_bonds_accepted": 0, "angle_from_the_leaving_atom": 124}, {"atoms": "Si2–O14", "group": "OH₂", "length_ang": 2.338, "bond_order": 0.2, "charge": -0.74, "hydrogen_bonds_accepted": 1, "angle_from_the_leaving_atom": 82}], "other_changing_bonds": [{"atoms": "O14–H30", "length_ang": 1.021, "bond_order": 0.67}]}, {"point": "intermediate 1", "what": "an adduct", "molecules": "Si₄H₁₂N₄OF₂ + F⁻ + 2 H₂O", "free_energy_at_25_C_kJ_per_mol": {"ωB97M-V": 27.2, "PBE0-D3(BJ)": 32.8, "r²SCAN-D4": 21.2, "LC-ωPBE-D3(BJ)": 29.4, "ωB97M-V in C-PCM": 29.6}, "energy_without_thermal_terms_by_ωB97M-V_kJ_per_mol": -61.4, "centre": "Si2", "centre's_charge": 1.86, "centre's_neighbours": [{"atoms": "Si2–N10", "group": "NH(Si), which leaves", "length_ang": 1.744, "bond_order": 0.71, "charge": -1.19, "hydrogen_bonds_accepted": 1}, {"atoms": "Si2–F1", "group": "F", "length_ang": 1.777, "bond_order": 0.4, "charge": -0.62, "hydrogen_bonds_accepted": 0, "angle_from_the_leaving_atom": 88}, {"atoms": "Si2–F3", "group": "F", "length_ang": 1.718, "bond_order": 0.49, "charge": -0.66, "hydrogen_bonds_accepted": 0, "angle_from_the_leaving_atom": 93}, {"atoms": "Si2–N4", "group": "NH(Si)", "length_ang": 1.748, "bond_order": 0.7, "charge": -1.18, "hydrogen_bonds_accepted": 0, "angle_from_the_leaving_atom": 120}, {"atoms": "Si2–O14", "group": "OH", "length_ang": 1.682, "bond_order": 0.7, "charge": -0.92, "hydrogen_bonds_accepted": 0, "angle_from_the_leaving_atom": 120}]}, {"point": "saddle 2", "what": "Between the two ends of its descents, H24 moves from F11 to N4.", "unstable_mode_per_cm": "390i", "that_mode_mostly_changes": ["N4–H24"], "free_energy_at_25_C_kJ_per_mol": {"ωB97M-V": 36.2, "PBE0-D3(BJ)": 48.2, "r²SCAN-D4": 37.7, "LC-ωPBE-D3(BJ)": 45.4, "ωB97M-V in C-PCM": 33.8}, "energy_without_thermal_terms_by_ωB97M-V_kJ_per_mol": -34.9, "centre": "Si2", "centre's_charge": 1.84, "centre's_neighbours": [{"atoms": "Si2–N10", "group": "NH(Si), which leaves", "length_ang": 1.733, "bond_order": 0.74, "charge": -1.19, "hydrogen_bonds_accepted": 0}, {"atoms": "Si2–F1", "group": "F", "length_ang": 1.778, "bond_order": 0.41, "charge": -0.62, "hydrogen_bonds_accepted": 0, "angle_from_the_leaving_atom": 88}, {"atoms": "Si2–F3", "group": "F", "length_ang": 1.73, "bond_order": 0.47, "charge": -0.63, "hydrogen_bonds_accepted": 1, "angle_from_the_leaving_atom": 93}, {"atoms": "Si2–N4", "group": "NH(Si)", "length_ang": 1.742, "bond_order": 0.73, "charge": -1.19, "hydrogen_bonds_accepted": 0, "angle_from_the_leaving_atom": 123}, {"atoms": "Si2–O14", "group": "OH", "length_ang": 1.692, "bond_order": 0.67, "charge": -0.88, "hydrogen_bonds_accepted": 1, "angle_from_the_leaving_atom": 118}], "other_changing_bonds": [{"atoms": "N4–H24", "length_ang": 2.286, "bond_order": 0.03}, {"atoms": "F11–H24", "length_ang": 0.949, "bond_order": 0.7}]}, {"point": "intermediate 2", "what": "an adduct", "molecules": "Si₄H₁₂N₄OF₂ + F⁻ + 2 H₂O", "free_energy_at_25_C_kJ_per_mol": {"ωB97M-V": 13.3, "PBE0-D3(BJ)": 18.3, "r²SCAN-D4": 6.7, "LC-ωPBE-D3(BJ)": 15.1, "ωB97M-V in C-PCM": 18.4}, "energy_without_thermal_terms_by_ωB97M-V_kJ_per_mol": -76.2, "note": "It's the same molecule as intermediate 3, but for its conformer and any protons away from the centre, with a like group named as the one that leaves. So no saddle need be crossed between them.", "centre": "Si2", "centre's_charge": 1.88, "centre's_neighbours": [{"atoms": "Si2–N10", "group": "NH(Si), which leaves", "length_ang": 1.714, "bond_order": 0.79, "charge": -1.18, "hydrogen_bonds_accepted": 0}, {"atoms": "Si2–F1", "group": "F", "length_ang": 1.763, "bond_order": 0.42, "charge": -0.61, "hydrogen_bonds_accepted": 0, "angle_from_the_leaving_atom": 88}, {"atoms": "Si2–F3", "group": "F", "length_ang": 1.703, "bond_order": 0.49, "charge": -0.63, "hydrogen_bonds_accepted": 1, "angle_from_the_leaving_atom": 94}, {"atoms": "Si2–N4", "group": "NH₂(Si)", "length_ang": 1.851, "bond_order": 0.54, "charge": -0.99, "hydrogen_bonds_accepted": 0, "angle_from_the_leaving_atom": 119}, {"atoms": "Si2–O14", "group": "OH", "length_ang": 1.665, "bond_order": 0.74, "charge": -0.91, "hydrogen_bonds_accepted": 0, "angle_from_the_leaving_atom": 128}]}, {"point": "intermediate 3", "what": "an adduct", "molecules": "Si₄H₁₂N₄OF₂ + F⁻ + 2 H₂O", "free_energy_at_25_C_kJ_per_mol": {"ωB97M-V": 13.1, "PBE0-D3(BJ)": 18.1, "r²SCAN-D4": 6.4, "LC-ωPBE-D3(BJ)": 14.9, "ωB97M-V in C-PCM": 18.4}, "energy_without_thermal_terms_by_ωB97M-V_kJ_per_mol": -76.1, "note": "It's the same molecule as intermediate 2, but for its conformer and any protons away from the centre, with a like group named as the one that leaves. So no saddle need be crossed between them.", "centre": "Si2", "centre's_charge": 1.88, "centre's_neighbours": [{"atoms": "Si2–N10", "group": "NH₂(Si), which leaves", "length_ang": 1.851, "bond_order": 0.54, "charge": -0.99, "hydrogen_bonds_accepted": 0}, {"atoms": "Si2–F1", "group": "F", "length_ang": 1.763, "bond_order": 0.42, "charge": -0.61, "hydrogen_bonds_accepted": 0, "angle_from_the_leaving_atom": 87}, {"atoms": "Si2–F3", "group": "F", "length_ang": 1.703, "bond_order": 0.49, "charge": -0.63, "hydrogen_bonds_accepted": 1, "angle_from_the_leaving_atom": 90}, {"atoms": "Si2–N4", "group": "NH(Si)", "length_ang": 1.714, "bond_order": 0.79, "charge": -1.18, "hydrogen_bonds_accepted": 0, "angle_from_the_leaving_atom": 119}, {"atoms": "Si2–O14", "group": "OH", "length_ang": 1.665, "bond_order": 0.74, "charge": -0.91, "hydrogen_bonds_accepted": 0, "angle_from_the_leaving_atom": 113}]}, {"point": "saddle 3", "what": "Between the two ends of its descents, Si2–F11 forms.", "unstable_mode_per_cm": "135i", "that_mode_mostly_changes": ["Si2–F11"], "free_energy_at_25_C_kJ_per_mol": {"ωB97M-V": 51.7, "PBE0-D3(BJ)": 63.7, "r²SCAN-D4": 49.0, "LC-ωPBE-D3(BJ)": 57.8, "ωB97M-V in C-PCM": 55.8}, "energy_without_thermal_terms_by_ωB97M-V_kJ_per_mol": -28.4, "centre": "Si2", "centre's_charge": 1.87, "centre's_neighbours": [{"atoms": "Si2–N10", "group": "NH₂(Si), which leaves", "length_ang": 1.937, "bond_order": 0.47, "charge": -0.93, "hydrogen_bonds_accepted": 0}, {"atoms": "Si2–F1", "group": "F", "length_ang": 1.701, "bond_order": 0.51, "charge": -0.65, "hydrogen_bonds_accepted": 0, "angle_from_the_leaving_atom": 84}, {"atoms": "Si2–F3", "group": "F", "length_ang": 1.708, "bond_order": 0.49, "charge": -0.63, "hydrogen_bonds_accepted": 0, "angle_from_the_leaving_atom": 84}, {"atoms": "Si2–N4", "group": "NH(Si)", "length_ang": 1.743, "bond_order": 0.7, "charge": -1.19, "hydrogen_bonds_accepted": 0, "angle_from_the_leaving_atom": 105}, {"atoms": "Si2–F11", "group": "F", "length_ang": 2.433, "bond_order": 0.15, "charge": -0.68, "hydrogen_bonds_accepted": 2, "angle_from_the_leaving_atom": 75}, {"atoms": "Si2–O14", "group": "OH", "length_ang": 1.697, "bond_order": 0.69, "charge": -0.94, "hydrogen_bonds_accepted": 0, "angle_from_the_leaving_atom": 150}]}, {"point": "intermediate 4", "what": "an adduct", "molecules": "Si₄H₁₂N₄OF₃⁻ + 2 H₂O", "free_energy_at_25_C_kJ_per_mol": {"ωB97M-V": 4.2, "PBE0-D3(BJ)": 18.1, "r²SCAN-D4": 3.8, "LC-ωPBE-D3(BJ)": 9.0, "ωB97M-V in C-PCM": 1.7}, "energy_without_thermal_terms_by_ωB97M-V_kJ_per_mol": -83.8, "note": "It's the same molecule as intermediate 5, but for its conformer and any protons away from the centre, with a like group named as the one that leaves. So no saddle need be crossed between them.", "centre": "Si2", "centre's_charge": 1.88, "centre's_neighbours": [{"atoms": "Si2–N10", "group": "NH₂(Si), which leaves", "length_ang": 1.988, "bond_order": 0.41, "charge": -0.94, "hydrogen_bonds_accepted": 0}, {"atoms": "Si2–F1", "group": "F", "length_ang": 1.712, "bond_order": 0.5, "charge": -0.65, "hydrogen_bonds_accepted": 0, "angle_from_the_leaving_atom": 88}, {"atoms": "Si2–F3", "group": "F", "length_ang": 1.739, "bond_order": 0.48, "charge": -0.61, "hydrogen_bonds_accepted": 1, "angle_from_the_leaving_atom": 172}, {"atoms": "Si2–N4", "group": "NH(Si)", "length_ang": 1.818, "bond_order": 0.6, "charge": -1.17, "hydrogen_bonds_accepted": 1, "angle_from_the_leaving_atom": 94}, {"atoms": "Si2–F11", "group": "F", "length_ang": 1.724, "bond_order": 0.49, "charge": -0.65, "hydrogen_bonds_accepted": 0, "angle_from_the_leaving_atom": 85}, {"atoms": "Si2–O13", "group": "OH", "length_ang": 1.763, "bond_order": 0.53, "charge": -0.88, "hydrogen_bonds_accepted": 0, "angle_from_the_leaving_atom": 87}]}, {"point": "saddle 4", "what": "Between the two ends of its descents, Si2–N10 breaks.", "unstable_mode_per_cm": "72i", "that_mode_mostly_changes": ["Si2–N10"], "free_energy_at_25_C_kJ_per_mol": {"ωB97M-V": 18.1, "PBE0-D3(BJ)": 32.0, "r²SCAN-D4": 15.5, "LC-ωPBE-D3(BJ)": 31.5, "ωB97M-V in C-PCM": 14.0}, "energy_without_thermal_terms_by_ωB97M-V_kJ_per_mol": -58.2, "centre": "Si2", "centre's_charge": 1.93, "centre's_neighbours": [{"atoms": "Si2–N10", "group": "NH₂(Si), which leaves", "length_ang": 2.868, "bond_order": 0.08, "charge": -1.01, "hydrogen_bonds_accepted": 0}, {"atoms": "Si2–F1", "group": "F", "length_ang": 1.702, "bond_order": 0.51, "charge": -0.65, "hydrogen_bonds_accepted": 0, "angle_from_the_leaving_atom": 80}, {"atoms": "Si2–F3", "group": "F", "length_ang": 1.682, "bond_order": 0.55, "charge": -0.62, "hydrogen_bonds_accepted": 0, "angle_from_the_leaving_atom": 73}, {"atoms": "Si2–N4", "group": "NH(Si)", "length_ang": 1.767, "bond_order": 0.69, "charge": -1.17, "hydrogen_bonds_accepted": 1, "angle_from_the_leaving_atom": 83}, {"atoms": "Si2–F11", "group": "F", "length_ang": 1.703, "bond_order": 0.5, "charge": -0.62, "hydrogen_bonds_accepted": 0, "angle_from_the_leaving_atom": 83}, {"atoms": "Si2–O13", "group": "OH", "length_ang": 1.696, "bond_order": 0.64, "charge": -0.89, "hydrogen_bonds_accepted": 1, "angle_from_the_leaving_atom": 172}]}, {"point": "the products' complex", "molecules": "Si₄H₁₂N₄OF₃⁻ + 2 H₂O", "free_energy_at_25_C_kJ_per_mol": {"ωB97M-V": -32.9, "PBE0-D3(BJ)": -25.9, "r²SCAN-D4": -38.1, "LC-ωPBE-D3(BJ)": -23.3, "ωB97M-V in C-PCM": -36.9}, "energy_without_thermal_terms_by_ωB97M-V_kJ_per_mol": -114.0, "centre": "Si2", "centre's_charge": 1.95, "centre's_neighbours": [{"atoms": "Si2–N10", "group": "NH₂(Si), which leaves", "length_ang": 4.0, "bond_order": 0, "charge": -1.01, "hydrogen_bonds_accepted": 1}, {"atoms": "Si2–F1", "group": "F", "length_ang": 1.648, "bond_order": 0.58, "charge": -0.61, "hydrogen_bonds_accepted": 0}, {"atoms": "Si2–F3", "group": "F", "length_ang": 1.72, "bond_order": 0.48, "charge": -0.63, "hydrogen_bonds_accepted": 1}, {"atoms": "Si2–N4", "group": "NH(Si)", "length_ang": 1.727, "bond_order": 0.75, "charge": -1.2, "hydrogen_bonds_accepted": 0}, {"atoms": "Si2–F11", "group": "F", "length_ang": 1.73, "bond_order": 0.47, "charge": -0.65, "hydrogen_bonds_accepted": 0}, {"atoms": "Si2–O13", "group": "OH", "length_ang": 1.68, "bond_order": 0.69, "charge": -0.89, "hydrogen_bonds_accepted": 1}]}], "barrier": {"at_25_C_kJ_per_mol": {"ωB97M-V": 64.3, "PBE0-D3(BJ)": 67.0, "r²SCAN-D4": 62.8, "LC-ωPBE-D3(BJ)": 63.2, "ωB97M-V in C-PCM": 68.9}, "range_over_the_methods_kJ_per_mol": 6.1, "that_range_as_percent_of_ωB97M-V's_barrier": 9, "by_ωB97M-V_it_runs": "from intermediate 6, a side well that is reached more easily than that top, to saddle 3", "its_parts_by_ωB97M-V_kJ_per_mol": {"energy_in_a_vacuum": 96.8, "the_continuum": -32.2, "zero_point_energy": -0.7, "thermal_enthalpy": -1.3, "minus_T_times_entropy": 1.7}, "the_same_rise_by_the_structures'_B3LYP-D4_kJ_per_mol": 62.4}, "rates": [{"celsius": 25, "barrier_by_ωB97M-V_kJ_per_mol": 64.3, "log10_of_the_rate_per_second_with_1_mol_per_L_of_etchant": {"ωB97M-V": 1.5, "PBE0-D3(BJ)": 1.1, "r²SCAN-D4": 1.8, "LC-ωPBE-D3(BJ)": 1.7, "ωB97M-V in C-PCM": 0.7}, "log10_of_the_dilute_rate_constant_from_the_separate_reactants_by_ωB97M-V_L_per_mol_s": 3.7}, {"celsius": 80, "barrier_by_ωB97M-V_kJ_per_mol": 64.8, "log10_of_the_rate_per_second_with_1_mol_per_L_of_etchant": {"ωB97M-V": 3.3, "PBE0-D3(BJ)": 1.6, "r²SCAN-D4": 3.5, "LC-ωPBE-D3(BJ)": 2.4, "ωB97M-V in C-PCM": 2.6}}], "another_path": {"mechanism": "associative: the centre takes a new group, and the bond breaks afterwards", "points": ["the reactants' complex", "saddle 1", "intermediate 1", "saddle 2", "intermediate 2", {"point": "saddle 5", "what": "Between the two ends of its descents, Si2–F11 forms.", "unstable_mode_per_cm": "150i", "that_mode_mostly_changes": ["Si2–F11"], "free_energy_at_25_C_kJ_per_mol": {"ωB97M-V": 53.9, "PBE0-D3(BJ)": 65.5, "r²SCAN-D4": 49.9, "LC-ωPBE-D3(BJ)": 60.6, "ωB97M-V in C-PCM": 59.8}, "energy_without_thermal_terms_by_ωB97M-V_kJ_per_mol": -21.5, "centre": "Si2", "centre's_charge": 1.87, "centre's_neighbours": [{"atoms": "Si2–N10", "group": "NH(Si), which leaves", "length_ang": 1.751, "bond_order": 0.69, "charge": -1.2, "hydrogen_bonds_accepted": 0}, {"atoms": "Si2–F1", "group": "F", "length_ang": 1.68, "bond_order": 0.51, "charge": -0.62, "hydrogen_bonds_accepted": 0, "angle_from_the_leaving_atom": 96}, {"atoms": "Si2–F3", "group": "F", "length_ang": 1.7, "bond_order": 0.51, "charge": -0.63, "hydrogen_bonds_accepted": 0, "angle_from_the_leaving_atom": 97}, {"atoms": "Si2–N4", "group": "NH₂(Si)", "length_ang": 1.955, "bond_order": 0.46, "charge": -0.94, "hydrogen_bonds_accepted": 0, "angle_from_the_leaving_atom": 99}, {"atoms": "Si2–F11", "group": "F", "length_ang": 2.368, "bond_order": 0.17, "charge": -0.67, "hydrogen_bonds_accepted": 2, "angle_from_the_leaving_atom": 171}, {"atoms": "Si2–O14", "group": "OH", "length_ang": 1.703, "bond_order": 0.68, "charge": -0.93, "hydrogen_bonds_accepted": 0, "angle_from_the_leaving_atom": 107}]}, {"point": "intermediate 5", "what": "an adduct", "molecules": "Si₄H₁₂N₄OF₃⁻ + 2 H₂O", "free_energy_at_25_C_kJ_per_mol": {"ωB97M-V": 5.6, "PBE0-D3(BJ)": 19.0, "r²SCAN-D4": 3.9, "LC-ωPBE-D3(BJ)": 11.8, "ωB97M-V in C-PCM": 3.5}, "energy_without_thermal_terms_by_ωB97M-V_kJ_per_mol": -88.1, "note": "It's the same molecule as intermediate 4, but for its conformer and any protons away from the centre, with a like group named as the one that leaves. So no saddle need be crossed between them.", "centre": "Si2", "centre's_charge": 1.88, "centre's_neighbours": [{"atoms": "Si2–N10", "group": "NH(Si), which leaves", "length_ang": 1.822, "bond_order": 0.6, "charge": -1.17, "hydrogen_bonds_accepted": 1}, {"atoms": "Si2–F1", "group": "F", "length_ang": 1.736, "bond_order": 0.47, "charge": -0.63, "hydrogen_bonds_accepted": 1, "angle_from_the_leaving_atom": 91}, {"atoms": "Si2–F3", "group": "F", "length_ang": 1.724, "bond_order": 0.49, "charge": -0.65, "hydrogen_bonds_accepted": 0, "angle_from_the_leaving_atom": 177}, {"atoms": "Si2–N4", "group": "NH₂(Si)", "length_ang": 1.997, "bond_order": 0.4, "charge": -0.94, "hydrogen_bonds_accepted": 0, "angle_from_the_leaving_atom": 94}, {"atoms": "Si2–F11", "group": "F", "length_ang": 1.71, "bond_order": 0.51, "charge": -0.65, "hydrogen_bonds_accepted": 0, "angle_from_the_leaving_atom": 95}, {"atoms": "Si2–O13", "group": "OH", "length_ang": 1.762, "bond_order": 0.53, "charge": -0.88, "hydrogen_bonds_accepted": 0, "angle_from_the_leaving_atom": 88}]}, "intermediate 4", "saddle 4", "the products' complex"], "barrier_at_25_C_kJ_per_mol": {"ωB97M-V": 66.4, "PBE0-D3(BJ)": 68.8, "r²SCAN-D4": 63.7, "LC-ωPBE-D3(BJ)": 64.9, "ωB97M-V in C-PCM": 72.8}}, "other_minima": [{"point": "intermediate 6", "what": "an adduct", "molecules": "Si₄H₁₀N₄F₃⁻ + 3 H₂O", "free_energy_at_25_C_kJ_per_mol": {"ωB97M-V": -12.6, "PBE0-D3(BJ)": -3.3, "r²SCAN-D4": -13.8, "LC-ωPBE-D3(BJ)": -4.3, "ωB97M-V in C-PCM": -13.0}, "energy_without_thermal_terms_by_ωB97M-V_kJ_per_mol": -92.9, "centre": "Si2", "centre's_charge": 1.9, "centre's_neighbours": [{"atoms": "Si2–N10", "group": "NH(Si), which leaves", "length_ang": 1.724, "bond_order": 0.76, "charge": -1.19, "hydrogen_bonds_accepted": 0}, {"atoms": "Si2–F1", "group": "F", "length_ang": 1.76, "bond_order": 0.42, "charge": -0.62, "hydrogen_bonds_accepted": 0, "angle_from_the_leaving_atom": 89}, {"atoms": "Si2–F3", "group": "F", "length_ang": 1.651, "bond_order": 0.58, "charge": -0.61, "hydrogen_bonds_accepted": 0, "angle_from_the_leaving_atom": 118}, {"atoms": "Si2–N4", "group": "NH(Si)", "length_ang": 1.74, "bond_order": 0.72, "charge": -1.19, "hydrogen_bonds_accepted": 1, "angle_from_the_leaving_atom": 124}, {"atoms": "Si2–F11", "group": "F", "length_ang": 1.727, "bond_order": 0.48, "charge": -0.63, "hydrogen_bonds_accepted": 1, "angle_from_the_leaving_atom": 93}]}], "net_reaction": {"about": "That bond's reaction with the neutral reagent, between separate molecules in the continuum with no explicit water, each at 1 mol/L but for water, which is pure. Against eight measured equilibria, ωB97M-V's net reactions are 28 kJ/mol (109%) too favourable for the four in which HF replaces a borate's OH, and 6 (47%) off on average for the rest. Against the NBS tables (Wagman et al., J. Phys. Chem. Ref. Data 11, Suppl. 2, 1982), ωB97M-V in SMD hydrates a lone HF 14 kJ/mol (43%) too weakly, and a water 4 kJ/mol (16%) too strongly, which by itself makes the side with HF too high.", "smiles": "F + F[Si]1(F)N[SiH2]N[SiH2]N[SiH2]N1 >> N[SiH2]N[SiH2]N[SiH2]N[Si](F)(F)F", "free_energy_at_25_C_kJ_per_mol": {"ωB97M-V": -29.4, "PBE0-D3(BJ)": -31.0, "r²SCAN-D4": -39.2, "LC-ωPBE-D3(BJ)": -25.0, "CCSD(T)": -30.3, "ωB97M-V in C-PCM": -30.2}, "energy_without_thermal_terms_by_ωB97M-V_kJ_per_mol": -66.0}, "other_saddles_or_held_points": {"about": "These are the structures' own B3LYP-D4 energies, with no thermal terms, above the reactants' complex. None is on the paths above.", "list": [{"between": ["the reactants' complex", "intermediate 6"], "is_a_saddle": true, "energy_kJ_per_mol": 16.9, "changing_bonds_ang": ["Si–F 2.84"]}, {"between": ["the reactants' complex", "an adduct"], "is_a_saddle": true, "energy_kJ_per_mol": 19.7, "changing_bonds_ang": ["Si–O 3.07"]}, {"between": ["intermediate 1", "an adduct"], "is_a_saddle": true, "energy_kJ_per_mol": 50.9, "changing_bonds_ang": ["F–H 1.33", "O–H 1.08", "O–H 1.24", "O–H 1.19", "O–H 1.08", "O–H 1.40"]}, {"between": ["intermediate 4", "intermediate 1"], "is_a_saddle": true, "energy_kJ_per_mol": 59.4, "changing_bonds_ang": ["Si–F 2.48"]}, {"between": ["intermediate 6", "intermediate 5"], "is_a_saddle": true, "energy_kJ_per_mol": 66.3, "changing_bonds_ang": ["Si–O 2.00", "N–H 1.27", "O–H 1.03", "O–H 1.25", "O–H 1.52"]}]}, "starts_in_the_search": 9198, "series": ["SiF₂ in a ring of NH and SiH₂, in which what changes is the ring's size", "SiF₂–NH in the ring SiF₂NH(SiH₂NH)₃ with each etchant"], "structures_ang": {"the separate cluster": ["F -1.476 -1.004 3.142", "Si -0.852 -0.326 1.822", "F -0.128 0.993 2.407", "N -2.122 0.031 0.770", "Si -1.997 0.249 -0.961", "N -0.626 1.196 -1.399", "Si 0.974 0.657 -1.783", "N 2.037 0.453 -0.430", "Si 2.022 -0.828 0.722", "N 0.377 -1.250 1.121", "H -3.028 0.258 1.185", "H -1.827 -1.055 -1.640", "H -3.265 0.894 -1.367", "H -0.692 2.186 -1.148", "H 1.612 1.648 -2.679", "H 0.802 -0.659 -2.440", "H 2.698 1.211 -0.256", "H 2.790 -0.371 1.902", "H 2.599 -2.091 0.201", "H 0.103 -2.193 0.833"], "the reactants' complex": ["F -1.124 -3.406 0.288", "Si -1.214 -1.795 0.361", "F -1.751 -1.555 1.863", "N 0.284 -1.036 0.239", "Si 1.429 -1.066 -1.058", "N 1.620 0.544 -1.674", "Si 0.278 1.577 -2.073", "N -1.103 0.663 -2.563", "Si -2.480 0.230 -1.622", "N -2.330 -1.312 -0.814", "F 1.070 0.468 2.471", "O -1.103 1.890 2.125", "O 2.733 1.778 0.900", "O 0.995 -1.703 3.915", "H 0.584 -0.512 1.084", "H 0.889 -2.024 -2.055", "H 2.766 -1.527 -0.616", "H 2.487 0.723 -2.187", "H -0.165 2.358 -0.895", "H 0.752 2.488 -3.141", "H -0.988 0.136 -3.432", "H -3.682 0.100 -2.475", "H -2.640 1.314 -0.626", "H -3.083 -1.973 -1.018", "H -1.193 1.963 1.163", "H -0.278 1.352 2.257", "H 2.429 1.472 0.024", "H 2.133 1.306 1.532", "H 1.050 -0.857 3.395", "H 1.634 -1.597 4.634"], "saddle 1": ["F 0.882 -0.803 -2.564", "Si 0.587 0.531 -1.635", "F 0.805 1.636 -2.804", "N -1.034 0.220 -1.220", "Si -1.860 -1.294 -1.201", "N -0.947 -2.508 -0.377", "Si 0.252 -2.383 0.864", "N 1.896 -2.348 0.322", "Si 2.869 -1.029 -0.225", "N 1.894 0.360 -0.551", "F -2.214 2.590 -0.067", "O -2.321 1.321 2.173", "O 0.405 1.968 2.418", "O 0.248 2.493 -0.410", "H -1.576 0.992 -0.812", "H -2.149 -1.844 -2.552", "H -3.163 -0.996 -0.549", "H -1.042 -3.443 -0.780", "H 0.128 -3.579 1.731", "H -0.026 -1.142 1.616", "H 2.321 -3.271 0.207", "H 3.638 -1.489 -1.408", "H 3.845 -0.579 0.803", "H 0.511 2.220 1.480", "H -2.910 1.795 2.778", "H -2.352 1.835 1.314", "H 2.000 1.111 0.127", "H -0.542 1.704 2.464", "H 0.608 3.275 -0.852", "H -0.752 2.658 -0.286"], "intermediate 1": ["F 0.170 -0.916 -1.787", "Si -1.506 -1.263 -1.310", "F -3.135 -1.563 -0.852", "N -1.762 0.465 -1.362", "Si -0.609 1.619 -1.819", "N 0.777 1.780 -0.626", "Si 2.108 0.538 -0.369", "N 1.638 -0.690 0.705", "Si 0.809 -2.197 0.466", "N -0.874 -2.020 0.128", "F -0.152 2.177 1.753", "O 1.592 0.974 3.291", "O -1.711 0.073 2.150", "O -1.657 -2.159 -2.725", "H -2.666 0.815 -1.050", "H -1.226 2.964 -1.764", "H 0.054 1.421 -3.120", "H 1.250 2.668 -0.857", "H 2.550 0.076 -1.693", "H 3.148 1.372 0.270", "H 1.687 -0.381 1.685", "H 0.910 -2.935 1.751", "H 1.533 -2.963 -0.576", "H 0.358 1.967 0.360", "H -1.520 -2.594 0.669", "H 2.396 1.513 3.313", "H -1.151 0.873 1.991", "H -1.417 -0.566 1.470", "H -2.539 -2.541 -2.836", "H 0.947 1.494 2.741"], "saddle 2": ["F 0.710 -0.438 -1.323", "Si -0.927 -0.577 -0.644", "F -2.529 -0.706 -0.003", "N -1.050 1.154 -0.794", "Si 0.161 2.167 -1.489", "N 1.556 2.265 -0.457", "Si 2.795 1.114 -0.054", "N 2.376 -0.056 1.145", "Si 1.463 -1.527 1.030", "N -0.226 -1.353 0.738", "F -0.221 2.009 2.023", "O -2.850 0.703 2.363", "O -2.508 -3.967 -1.256", "O -1.399 -1.541 -1.953", "H -1.946 1.581 -0.568", "H -0.399 3.543 -1.550", "H 0.536 1.759 -2.864", "H 1.756 3.209 -0.121", "H 3.266 0.401 -1.262", "H 3.900 1.932 0.508", "H 2.454 0.298 2.101", "H 1.589 -2.197 2.352", "H 2.107 -2.381 0.004", "H 0.010 1.795 1.128", "H -0.853 -1.603 1.499", "H -2.005 1.184 2.365", "H -2.160 -4.148 -0.370", "H -2.112 -3.098 -1.501", "H -0.683 -1.697 -2.586", "H -2.811 0.176 1.540"], "intermediate 2": ["F 0.365 -0.724 -1.677", "Si -1.148 -1.107 -0.857", "F -2.631 -1.388 -0.069", "N -1.474 0.714 -0.787", "Si -0.311 1.854 -1.594", "N 1.191 1.886 -0.784", "Si 2.527 0.779 -0.729", "N 2.366 -0.491 0.445", "Si 1.499 -2.001 0.388", "N -0.219 -1.826 0.392", "F -1.545 1.547 1.692", "O -3.052 -0.410 2.562", "O 0.820 0.931 2.632", "O -1.736 -1.830 -2.235", "H -2.429 0.882 -1.132", "H -0.951 3.178 -1.434", "H -0.240 1.481 -3.016", "H 1.263 2.643 -0.101", "H 2.768 0.263 -2.093", "H 3.700 1.569 -0.281", "H 3.136 -0.502 1.119", "H 1.868 -2.727 1.629", "H 1.937 -2.807 -0.777", "H -1.525 1.021 0.244", "H -0.718 -2.163 1.213", "H -2.491 0.369 2.307", "H -0.077 1.168 2.275", "H 1.266 0.477 1.891", "H -1.108 -1.850 -2.972", "H -3.050 -0.940 1.746"], "intermediate 3": ["F 0.251 -0.677 -1.714", "Si -1.275 -0.950 -0.873", "F -2.702 -1.263 0.001", "N -1.499 0.749 -0.853", "Si -0.451 1.904 -1.597", "N 1.139 1.983 -0.890", "Si 2.449 0.841 -0.892", "N 2.304 -0.427 0.285", "Si 1.505 -1.934 0.275", "N -0.289 -1.728 0.487", "F -0.493 -0.338 2.694", "O -3.090 -0.029 2.529", "O 0.419 2.030 2.050", "O -1.751 -2.029 -2.048", "H -2.306 1.111 -0.349", "H -1.055 3.243 -1.383", "H -0.358 1.659 -3.057", "H 1.460 2.944 -0.746", "H 2.667 0.229 -2.219", "H 3.644 1.631 -0.505", "H 2.654 -0.163 1.209", "H 1.916 -2.685 1.481", "H 1.719 -2.741 -0.937", "H -0.417 -1.151 1.387", "H -0.723 -2.631 0.723", "H -2.110 -0.110 2.669", "H 0.080 1.128 2.294", "H 0.635 1.962 1.100", "H -1.116 -2.133 -2.771", "H -3.206 -0.427 1.649"], "saddle 3": ["F -1.922 -1.584 0.203", "Si -0.246 -1.304 0.150", "F 1.364 -0.822 0.456", "N -0.175 -0.983 -1.562", "Si 1.211 -0.846 -2.569", "N 1.829 0.773 -2.566", "Si 0.826 2.165 -2.440", "N 0.154 2.492 -0.871", "Si -1.196 1.778 -0.113", "N -0.711 0.396 0.953", "F -0.342 -1.740 2.541", "O 1.747 -0.412 3.348", "O -2.465 -0.535 3.354", "O 0.131 -2.950 0.322", "H -1.038 -1.191 -2.061", "H 0.747 -1.229 -3.931", "H 2.338 -1.735 -2.195", "H 2.835 0.898 -2.453", "H -0.335 1.959 -3.339", "H 1.620 3.353 -2.825", "H 0.719 3.101 -0.274", "H -2.156 1.258 -1.100", "H -1.834 2.735 0.818", "H 0.083 0.698 1.530", "H 0.937 -0.934 3.102", "H 2.167 -0.265 2.487", "H -1.469 0.221 1.629", "H -1.675 -1.090 3.102", "H -3.233 -1.034 3.039", "H 0.087 -3.171 1.266"], "intermediate 4": ["F -1.509 1.837 1.831", "Si -1.380 0.647 0.608", "F -2.457 -0.405 1.479", "N 0.121 -0.038 1.370", "Si 0.550 -1.674 1.015", "N 1.416 -1.871 -0.473", "Si 1.032 -1.399 -2.085", "N 1.008 0.304 -2.433", "Si -0.170 1.520 -2.202", "N -0.388 1.986 -0.475", "F -2.776 1.302 -0.162", "O 2.437 1.354 0.678", "O -1.131 -0.489 -0.717", "O -1.912 -1.262 3.983", "H 0.214 0.201 2.358", "H 1.506 -2.113 2.075", "H -0.594 -2.621 1.067", "H 2.396 -2.126 -0.349", "H 2.178 -1.901 -2.896", "H -0.191 -2.057 -2.593", "H 1.872 0.647 -2.856", "H -1.505 1.257 -2.765", "H 0.376 2.737 -2.858", "H 0.529 2.173 -0.052", "H 1.629 0.812 0.920", "H 2.698 1.011 -0.190", "H -1.934 -0.836 -1.125", "H -0.904 2.869 -0.413", "H -2.080 -0.946 3.067", "H -1.032 -0.919 4.195"], "saddle 4": ["F -0.848 1.968 1.376", "Si -1.133 0.568 0.451", "F -1.996 1.552 -0.605", "N 0.302 -0.171 1.168", "Si 1.161 -1.548 0.580", "N 2.059 -1.397 -0.893", "Si 1.543 -1.462 -2.533", "N 1.431 0.087 -3.299", "Si 0.662 1.581 -2.909", "N 0.791 1.887 -1.217", "F -1.096 -0.588 -0.799", "O -2.764 0.462 3.976", "O -2.429 -0.072 1.338", "O -0.369 -1.060 3.901", "H 0.880 0.486 1.691", "H 2.169 -1.869 1.627", "H 0.225 -2.684 0.429", "H 2.998 -1.012 -0.763", "H 2.536 -2.197 -3.361", "H 0.269 -2.217 -2.541", "H 1.956 0.132 -4.175", "H -0.787 1.629 -3.229", "H 1.323 2.589 -3.790", "H 1.700 1.763 -0.775", "H -3.547 -0.028 4.269", "H -1.201 -0.580 4.098", "H -2.714 0.306 2.998", "H 0.341 2.726 -0.855", "H -3.278 -0.039 0.875", "H -0.186 -0.813 2.966"], "the products' complex": ["F 2.099 -3.145 -1.446", "Si 1.515 -1.745 -0.802", "F 2.688 -1.866 0.450", "N 0.213 -1.788 0.333", "Si -1.456 -2.061 -0.036", "N -2.267 -0.774 -0.858", "Si -3.365 0.413 -0.270", "N -2.585 1.955 -0.309", "Si -0.877 2.223 -0.286", "N 0.001 1.482 1.014", "F 0.371 -1.658 -2.097", "O 2.754 1.776 0.423", "O 2.281 -0.351 -1.344", "O 3.538 -0.068 2.377", "H 0.079 0.461 0.968", "H -1.616 -3.298 -0.840", "H -2.147 -2.232 1.266", "H -1.975 -0.659 -1.831", "H -3.744 -0.014 1.102", "H -4.606 0.508 -1.083", "H -3.176 2.787 -0.262", "H -0.236 1.696 -1.514", "H -0.686 3.690 -0.195", "H 1.803 1.813 0.705", "H 0.474 -1.878 1.314", "H 2.732 1.056 -0.245", "H 1.844 0.047 -2.111", "H -0.256 1.750 1.966", "H 3.263 -0.819 1.817", "H 3.337 0.699 1.793"], "saddle 5": ["F 1.214 0.905 0.107", "Si -0.304 1.123 -0.581", "F -1.644 1.204 -1.622", "N -0.245 -0.766 -1.081", "Si 0.508 -2.088 -0.105", "N -0.486 -2.548 1.206", "Si -0.400 -2.063 2.870", "N 0.146 -0.440 3.009", "Si -0.654 1.023 2.521", "N -1.216 0.993 0.908", "F 0.888 0.946 -2.620", "O 3.271 0.188 -1.899", "O -0.721 2.031 -4.342", "O 0.048 2.774 -0.808", "H -1.213 -1.034 -1.295", "H 0.628 -3.209 -1.064", "H 1.826 -1.633 0.356", "H -1.238 -3.204 0.982", "H 0.550 -2.894 3.653", "H -1.770 -2.262 3.409", "H 1.035 -0.314 3.493", "H -1.865 1.255 3.358", "H 0.329 2.101 2.802", "H 0.222 -0.711 -2.000", "H -2.226 1.067 0.802", "H 3.158 0.190 -0.936", "H -1.545 2.030 -3.832", "H -0.071 1.621 -3.708", "H -0.607 3.220 -1.362", "H 2.381 0.495 -2.221"], "intermediate 5": ["F -1.308 1.829 1.956", "Si -1.511 0.558 0.792", "F -2.433 -0.321 1.954", "N 0.041 -0.338 1.672", "Si 0.268 -2.058 1.193", "N 0.935 -2.247 -0.367", "Si 0.303 -1.973 -1.962", "N 0.308 -0.351 -2.544", "Si -0.609 1.040 -2.075", "N -0.465 1.452 -0.401", "F -2.974 1.247 0.236", "O 2.238 1.509 0.121", "O -1.528 -0.797 -0.334", "O 1.263 2.775 2.492", "H -0.112 -0.276 2.684", "H 1.295 -2.582 2.133", "H -0.996 -2.767 1.460", "H 1.907 -2.560 -0.361", "H 1.273 -2.683 -2.845", "H -1.010 -2.631 -2.130", "H 1.107 -0.137 -3.142", "H -2.014 0.910 -2.542", "H -0.014 2.169 -2.851", "H 1.268 1.407 -0.136", "H 0.905 0.188 1.503", "H 2.631 0.632 0.003", "H -2.354 -1.295 -0.373", "H -0.488 2.461 -0.246", "H 0.336 2.497 2.356", "H 1.739 2.343 1.752"], "intermediate 6": ["F 0.685 -2.044 -0.443", "Si 1.700 -0.773 0.228", "F 2.981 -1.811 0.146", "N 0.708 -0.825 1.657", "Si -0.542 -2.006 1.910", "N -1.926 -1.793 0.893", "Si -2.140 -1.781 -0.826", "N -1.478 -0.442 -1.698", "Si 0.119 -0.187 -2.320", "N 1.344 0.185 -1.161", "F 2.740 0.425 0.910", "O 0.043 3.477 -0.353", "O 2.705 3.168 0.454", "O -1.018 1.552 1.281", "H -0.441 0.755 1.342", "H -0.022 -3.389 1.794", "H -1.022 -1.811 3.304", "H -2.742 -1.443 1.398", "H -1.608 -3.023 -1.428", "H -3.614 -1.726 -1.013", "H -2.035 0.412 -1.631", "H 0.044 0.994 -3.220", "H 0.482 -1.379 -3.122", "H -0.068 3.205 -1.276", "H 1.068 -0.352 2.485", "H 1.781 3.304 0.142", "H 2.752 2.210 0.639", "H 1.722 1.130 -1.186", "H -1.849 1.216 0.913", "H -0.369 2.752 0.182"]}, "run_times": ["search by a learned potential (OrbMol-v2) plus a model of solvation (30 atoms): 1,116 s on 32 vCPUs (Intel Xeon).", "convergence of saddles, with the descents to their ends, by B3LYP-D4 in C-PCM water, in PySCF, 10 runs (30 atoms): 509 to 1,713 s each on 16 vCPUs (AMD EPYC, Intel Xeon).", "relaxation of the lowest candidates by B3LYP-D4 in C-PCM water, in PySCF, 8 runs (30 atoms): 297 to 825 s each on 16 vCPUs (AMD EPYC, Intel Xeon).", "vibrations by B3LYP-D4 in C-PCM water, in PySCF, 13 runs (30 atoms): 559 to 1,860 s each on 32 vCPUs (AMD EPYC, Intel Xeon).", "def2-TZVPD single points in PySCF, in four functionals in SMD water, and in ωB97M-V also in C-PCM and a vacuum, 15 runs (30 atoms): 723 to 1,216 s each on 8 vCPUs (AMD EPYC, Intel Xeon).", "search by a learned potential (OrbMol-v2) plus a model of solvation, 3 runs (10 to 22 atoms): 161 to 356 s each on 16 vCPUs (AMD EPYC, Intel Xeon).", "relaxation of the lowest candidates by B3LYP-D4 in C-PCM water, in PySCF, 2 runs (20 to 22 atoms): 271 to 548 s each on 8 vCPUs (AMD EPYC).", "vibrations by B3LYP-D4 in C-PCM water, in PySCF, 2 runs (20 to 22 atoms): 502 to 565 s each on 16 vCPUs (AMD EPYC).", "relaxation of the lowest candidates by B3LYP-D4 in C-PCM water, in PySCF, 2 runs (2 to 10 atoms): 12 to 149 s each on 4 vCPUs (AMD EPYC, Intel Xeon).", "vibrations by B3LYP-D4 in C-PCM water, in PySCF, 2 runs (2 to 10 atoms): 7 to 75 s each on 4 vCPUs (AMD EPYC, Intel Xeon).", "search by a learned potential (OrbMol-v2) plus a model of solvation (2 atoms): 11 s on 4 vCPUs (AMD EPYC).", "def2-TZVPD single points in PySCF, in four functionals in SMD water, and in ωB97M-V also in C-PCM and a vacuum, 4 runs (2 to 22 atoms): 11 to 771 s each on 4 vCPUs (AMD EPYC, Intel Xeon)."]}